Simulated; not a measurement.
{"material": "amorphous La₂Hf₂O₇", "defect": "electrons trapped by the film itself, singly and as a closed-shell pair", "method": "These results are calculated by density functional theory, in the hybrid HSE06 unless a key names another functional. The film is modelled by 6 periodic cells, with no surface, which were chosen from 8 for a low energy and a wide gap. First the learned potential PET-MAD-S 1.6 quenched them from the melt at about 80 K/ps, with springs to keep hot anions from pairing. r²SCAN then aged each by keeping whichever of over 100 local disturbances lowered it, and r²SCAN+rVV10 relaxed it to zero stress. Plain r²SCAN then relaxed its atoms once more. Each site is one cell, with the deepest trap that was found in it at each charge. A pair can lie elsewhere than a single carrier, or switch several bonds, so U needn't be one trap's. Our plane-wave PAW DFT code relaxed each charge at fixed volume and spin, first in r²SCAN (500 eV) from distorted starts and from the neighbouring charges' structures, and then in HSE06 (450 eV) from the best of those, at Γ. Spin–orbit coupling and zero-point motion are left out. Charged cells have Kumagai and Oba's correction, and vertical levels that of Gake et al., both in our own code, with the film's dielectric constants from perturbation theory in r²SCAN, at Γ in one to three of its cells.", "known_error": "In our tests, mostly on vacancies, H and main-group guests in oxides and nitrides, a site's thermodynamic level in HSE06 moved by 0.05 eV in VASP at the same structures (root mean square), by 0.2 in a cell four times as large, and by 0.2 with 60% more starts, which moved a mean of six sites by 0.1. Most hardly moved, and a few by 1 eV or more. Those starts moved HSE06's vertical levels by 0.4 eV, and formation energies in both HSE06 and r²SCAN by 0.2, apart from two sites in Si₃N₄. Where we compared them, HSE06's gaps of such cells lay from about 1.5 eV under measured ones (SiO₂ and AlN) to about 1 over (Nb₂O₅), so whether a level near an edge is in a real film's gap isn't settled.", "check_against_measurements": "In HSE06, eleven vertical levels in amorphous oxides were 0.9 eV from measured absorption, photoemission and detrapping energies (root mean square), which misses our bar of 0.6, though an absorption also has the attraction that these leave out. The error in a change was 1.2 eV, against 2.1 for predicting none. HSE06's thermodynamic levels in two silicate glasses failed against redox potentials in melts: under 80% of pairs were in order, and changes were worse than predicting none. A melt compensates each charge and these cells don't, and the errors follow the defect's charge, by about 1 eV for each unit.", "definitions": "A level is the Fermi level at which two relaxed charges are equal in energy, whatever barrier lies between them. A vertical level keeps the atoms of its first charge, and has no attraction between electron and hole. Each method's edges are its own highest filled and lowest empty levels of the same cell with nothing added. They can be tail states, and they and the film's own traps can lie on the miscoordinated atoms that a fast quench leaves. U is the level at which a charge gains an electron less that at which it loses one. A carrier counts as spread if under about half of it lies in a sphere of 15 atoms' volume. So small a cell can't hold a shallow, hydrogen-like state. A state with no unpaired electron is spin-restricted. Each method has its own state of each charge, which is the lowest that it found, except that one with a spread carrier has to be 0.7 eV lower to count. Charges that weren't tried can be lower, as the film itself can trap further carriers. A bond is any contact within 0.45 Å of the covalent radii's sum that no third atom bridges at over 80°. An atom's spin or share is that in its Voronoi cell.", "charges_tried": ["0", "−1", "−2"], "site": "5 of 6", "the_host_cells_atoms_by_number_of_bonds_in_r2scan": {"Hf": {"5": 2, "6": 14, "7": 4}, "La": {"5": 2, "6": 7, "7": 5, "8": 5, "9": 1}, "O": {"3": 24, "4": 44, "5": 2}}, "structure_before_relaxing_made_from_the_r2scan_host": {"lattice_angstrom": [[11.899, -0.365, -0.231], [-0.368, 11.691, 0.046], [-0.236, 0.042, 11.936]], "positions_angstrom": {"Hf1": [4.36, 4.83, 10.42], "Hf2": [-0.36, 4.42, 7.81], "Hf3": [10.73, 1.44, 4.86], "Hf4": [8.72, 1.17, 11.61], "Hf5": [6.65, 6.74, 0.29], "Hf6": [11.74, 10.72, 6.38], "Hf7": [5.4, 2.03, 7.09], "Hf8": [2.79, 7.73, 11.57], "Hf9": [5.61, 8.45, 5.95], "Hf10": [6.0, 10.25, 0.56], "Hf11": [6.5, 5.55, 7.18], "Hf12": [2.76, 11.02, 0.64], "Hf13": [8.7, 8.66, 7.18], "Hf14": [7.12, 3.21, 9.58], "Hf15": [0.74, 11.74, 2.92], "Hf16": [0.23, 8.79, 0.29], "Hf17": [10.09, 6.16, 1.78], "Hf18": [4.62, 1.49, 10.52], "Hf19": [5.5, 7.94, 9.35], "Hf20": [1.85, 5.92, 2.36], "La21": [-0.14, 8.06, 8.84], "La22": [0.71, 4.79, 11.11], "La23": [3.4, 2.8, 1.83], "La24": [7.31, 3.71, 1.19], "La25": [11.99, 7.3, 4.8], "La26": [2.93, 6.33, 7.58], "La27": [9.12, 5.72, 10.31], "La28": [10.98, 2.93, 1.85], "La29": [7.02, 1.03, 3.57], "La30": [3.44, -0.05, 5.24], "La31": [1.87, 1.81, 8.21], "La32": [3.19, 10.28, 8.99], "La33": [7.8, 8.74, 3.3], "La34": [9.36, 0.71, 7.9], "La35": [5.45, 5.25, 4.05], "La36": [9.36, 4.45, 4.96], "La37": [8.66, 9.44, 10.55], "La38": [0.07, 0.48, 10.92], "La39": [1.88, 3.38, 5.0], "La40": [3.7, 8.69, 3.12], "O41": [1.29, 7.78, 7.06], "O42": [9.64, 0.12, 10.1], "O43": [6.62, 1.69, 10.95], "O44": [0.68, 1.42, 6.04], "O45": [7.0, 8.5, 1.05], "O46": [8.78, 3.09, 10.68], "O47": [7.85, 4.75, 8.45], "O48": [10.32, 2.72, 6.73], "O49": [5.09, 5.92, 8.73], "O50": [0.65, 10.6, 4.66], "O51": [2.71, 0.61, 10.42], "O52": [10.71, 8.88, 6.57], "O53": [8.85, 2.06, 4.51], "O54": [3.42, 2.11, 6.47], "O55": [6.28, 10.62, 2.55], "O56": [11.52, 3.2, 4.21], "O57": [5.49, 9.63, 10.47], "O58": [7.5, 9.18, 5.56], "O59": [4.84, 6.54, 6.11], "O60": [4.14, 9.15, 0.79], "O61": [2.59, 5.08, 9.62], "O62": [9.22, 4.46, 2.61], "O63": [2.23, 7.07, 4.05], "O64": [4.69, 6.82, 11.15], "O65": [7.81, 10.96, 0.09], "O66": [1.83, 11.06, 7.26], "O67": [4.22, 9.64, 5.16], "O68": [-0.05, 6.1, 2.98], "O69": [11.06, 9.44, 10.42], "O70": [7.27, 1.94, 8.03], "O71": [8.5, 1.77, 1.54], "O72": [8.41, 5.88, 0.6], "O73": [2.38, 1.5, 3.67], "O74": [8.27, 10.13, 8.27], "O75": [9.85, 11.44, 5.93], "O76": [7.48, 5.72, 5.44], "O77": [6.91, 7.59, 7.59], "O78": [1.32, 3.99, 1.63], "O79": [6.42, 4.71, 10.98], "O80": [11.2, 5.35, 9.08], "O81": [2.66, 5.85, 12.44], "O82": [10.92, 1.37, 0.15], "O83": [5.02, 3.19, 9.2], "O84": [7.24, 7.44, 10.39], "O85": [5.66, 3.89, 6.37], "O86": [4.77, 9.0, 7.75], "O87": [11.01, 5.53, 6.2], "O88": [10.32, 7.76, 0.46], "O89": [5.79, 7.75, 3.93], "O90": [1.85, 9.72, 11.23], "O91": [11.32, 0.68, 3.07], "O92": [0.34, 10.52, 1.32], "O93": [1.78, 7.91, 1.48], "O94": [3.21, 4.65, 3.4], "O95": [5.77, 2.87, 2.82], "O96": [1.49, 4.3, 7.12], "O97": [9.46, 7.66, 8.78], "O98": [2.02, 0.97, 1.05], "O99": [0.25, 3.07, 9.37], "O100": [-0.05, 0.22, 8.43], "O101": [5.94, 5.64, 1.81], "O102": [0.79, 7.34, 10.96], "O103": [4.95, 0.15, 0.26], "O104": [3.96, 3.14, 11.55], "O105": [9.7, 7.32, 3.42], "O106": [10.92, 4.94, 0.22], "O107": [3.21, 7.97, 9.54], "O108": [2.75, 10.79, 2.68], "O109": [4.66, 0.71, 8.61], "O110": [5.71, 0.85, 5.55]}}, "gap_in_hse06_ev": 5.45, "gap_in_r2scan_ev": 4.37, "levels": [{"charges": "0/−1", "above_valence_edge_in_hse06_ev": 4.83, "below_conduction_edge_in_hse06_ev": 0.62, "above_valence_edge_in_r2scan_ev": 4.07}, {"charges": "−1/−2", "above_valence_edge_in_hse06_ev": 4.96, "below_conduction_edge_in_hse06_ev": 0.49, "above_valence_edge_in_r2scan_ev": 4.22}, {"charges": "0/−2", "above_valence_edge_in_hse06_ev": 4.89, "below_conduction_edge_in_hse06_ev": 0.56, "above_valence_edge_in_r2scan_ev": 4.14}], "vertical_levels": [{"from_charge": "−1", "to_charge": "0", "above_valence_edge_in_hse06_ev": 3.76, "below_conduction_edge_in_hse06_ev": 1.69}, {"from_charge": "−2", "to_charge": "−1", "above_valence_edge_in_hse06_ev": 3.49, "below_conduction_edge_in_hse06_ev": 1.96}], "u_by_charge_in_hse06_ev": {"−1": 0.13}, "states_in_hse06": [{"charge": "0", "unpaired_electrons": 0, "lowest_of_the_charges_tried_at_fermi_levels": "below 4.83 eV", "unpaired_electrons_tried_in_either_method": [0], "starts": {"HSE06": 1, "r²SCAN": 3}, "largest_force_ev_per_angstrom": 0.018}, {"charge": "−1", "unpaired_electrons": 1, "carriers": "bound", "lowest_of_the_charges_tried_at_fermi_levels": "above 4.83 eV and below 4.96 eV", "correction_included_in_hse06_ev": 0.07, "atoms_with_most_spin": [{"atom": "Hf20", "spin": 0.26, "bonds": "O at 2.06, O at 2.13, O at 2.14, O at 2.16, O at 2.17, O at 2.21 Å"}, {"atom": "La40", "spin": 0.21, "bonds": "O at 2.33, O at 2.35, O at 2.38, O at 2.44, O at 2.46, O at 2.65 Å"}, {"atom": "La35", "spin": 0.11, "bonds": "O at 2.27, O at 2.40, O at 2.47, O at 2.52, O at 2.53, O at 2.85, O at 2.87 Å"}], "other_minima": [{"uncorrected_energy_over_this_in_hse06_ev": 0.16, "unpaired_electrons": 1}, {"uncorrected_energy_over_this_in_hse06_ev": 0.33, "unpaired_electrons": 1}], "unpaired_electrons_tried_in_either_method": [1], "starts": {"HSE06": 6, "r²SCAN": 15}, "largest_force_ev_per_angstrom": 0.023, "relaxed_positions_of_atoms_that_moved_over_0.15_angstrom": {"La35": [5.37, 5.36, 3.97], "O51": [2.65, 0.74, 10.28], "O81": [2.66, 5.78, 12.25], "O101": [6.11, 5.62, 1.84]}}, {"charge": "−2", "unpaired_electrons": 0, "carriers": "bound", "lowest_of_the_charges_tried_at_fermi_levels": "above 4.96 eV", "correction_included_in_hse06_ev": 0.2, "trapped_pairs": [{"what": "a pair of electrons", "mainly_on": [{"atom": "Hf16", "share": 0.23, "bonds": "O at 2.03, O at 2.04, O at 2.07, O at 2.16, O at 2.26, O at 2.54 Å"}, {"atom": "Hf17", "share": 0.2, "bonds": "O at 2.06, O at 2.12, O at 2.13, O at 2.14, O at 2.19, O at 2.22 Å"}, {"atom": "Hf20", "share": 0.16, "bonds": "O at 1.97, O at 2.02, O at 2.07, O at 2.15, O at 2.41 Å"}]}], "unpaired_electrons_tried_in_either_method": [0], "starts": {"HSE06": 1, "r²SCAN": 18}, "largest_force_ev_per_angstrom": 0.038, "relaxed_positions_of_atoms_that_moved_over_0.15_angstrom": {"Hf2": [-0.49, 4.51, 7.74], "Hf12": [2.79, 10.87, 0.82], "Hf16": [0.26, 8.56, 0.45], "Hf20": [1.42, 6.07, 2.47], "La25": [11.81, 7.32, 4.89], "La31": [1.82, 2.01, 8.28], "La36": [9.37, 4.41, 4.78], "O41": [1.19, 7.61, 7.11], "O51": [2.64, 0.83, 10.24], "O56": [11.54, 3.05, 4.15], "O61": [2.64, 4.66, 9.35], "O63": [1.95, 7.18, 4.06], "O68": [-0.32, 5.83, 3.37], "O76": [7.42, 5.55, 5.38], "O78": [1.3, 4.13, 1.56], "O81": [2.83, 5.66, 11.82], "O87": [10.77, 5.58, 6.17], "O88": [10.19, 7.69, 0.16], "O92": [0.54, 10.33, 1.43], "O93": [2.12, 7.71, 1.41], "O96": [1.33, 4.38, 6.98], "O99": [0.09, 3.19, 9.28], "O105": [9.63, 7.44, 3.27], "O108": [2.81, 10.72, 2.84], "O109": [4.79, 0.62, 8.64]}}]}